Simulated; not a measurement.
{"formula": "MgPt2Au", "space_group": "P4/mmm", "property": "relaxed structure and formation energy", "method": {"name": "r²SCAN", "program": "our DFT code", "known_error": "On alloys and other crystals with few anions or none in our tests, it missed measured formation enthalpies by 0.05 eV per atom and volumes by 1.5% on average. Its competing phases and elements may have used any of our builds. Put on one zero, their energies agreed within 0.13 meV per atom in nine of ten, but about one magnetic run in fifty ended in another state."}, "notes": ["A learned potential took the relaxation's first steps, and DFT finished it. No distortion of lower symmetry was looked for, except any that an order of spins or orbitals brings, so the crystal may be unstable against one.", "The values with spin–orbit coupling rest on a further run, with no atom moved. All the others leave it out. In our tests on six compounds, our DFT code and VASP differed by 0.01 eV per atom on average in the coupling's effect on the formation energy.", "The hull is built from a list of measured and predicted phases of these elements, in the same method. Most of those were relaxed by a learned potential and then loosely by DFT, which in a few left the potential's cell as it was.", "In our tests the cohesive energies of 22 transition metals missed by 0.4 eV per atom on average, and a compound carries its elements' errors in proportion.", "The states at the Fermi level are averaged over about 0.1 eV.", "The formation energy is relative to hcp Mg, fcc Pt and fcc Au."], "values": {"formation_energy_eV_per_atom": -0.551, "energy_above_hull_meV_per_atom": 24, "cohesive_energy_eV_per_atom": 4.68, "band_gap_eV": 0.0, "states_at_fermi_level_per_eV_per_atom": 0.58, "unenhanced_sommerfeld_coefficient_mJ_per_K2_per_mol_of_atoms": 1.36, "density_g_per_cm3": 16.07, "volume_Å3_per_atom": 15.8, "magnetic_order": "none", "formation_energy_with_spin_orbit_eV_per_atom": -0.538, "band_gap_with_spin_orbit_eV": 0.0, "states_at_fermi_level_with_spin_orbit_per_eV_per_atom": 0.59, "dimensions_of_bonding": 3, "is_polar": false, "nearest_neighbours_Å": {"Mg–Pt": 2.82, "Pt–Au": 2.82}, "neighbours": {"Mg": "8 Pt at 2.82 Å and 4 Au at 2.82 Å [cuboctahedron]", "Pt": "4 Mg at 2.82 Å, 4 Au at 2.82 Å and 4 Pt at 2.82 Å [cuboctahedron]", "Au": "8 Pt at 2.82 Å and 4 Mg at 2.82 Å [cuboctahedron]"}, "shortest_distances_of_other_pairs_Å": {"Mg–Mg": 3.98, "Au–Au": 3.98}, "lowest_mixture_of_other_formulas": [{"formula": "Mg3Pt4Au5", "space_group": "P2/m", "share_of_atoms": 0.6, "formation_energy_eV_per_atom": -0.543, "structure_is_from": "our own calculations"}, {"formula": "MgPt3", "space_group": "Pm-3m", "share_of_atoms": 0.4, "formation_energy_eV_per_atom": -0.625, "structure_is_from": "the Materials Project"}], "energy_above_that_mixture_meV_per_atom": 24}, "structure": {"cell": {"a": 3.985, "c": 3.979}, "sites": [["Mg", "1a", 0, 0, 0], ["Pt", "2e", 0, 0.5, 0.5], ["Au", "1c", 0.5, 0.5, 0]], "relaxed_in": "r²SCAN", "before_relaxation": {"source": "a calculated one from the Alexandria database", "space_group": "P4/mmm", "cell": {"a": 4.015, "c": 4.026}, "sites": [["Mg", "1a", 0, 0, 0], ["Pt", "2e", 0, 0.5, 0.5], ["Au", "1c", 0.5, 0.5, 0]]}}, "notes_on_the_results": {"notes": ["Another structure of this formula, one built by analogy with a form of MgPd₂Au, in space group Fm-3m, lies 151 meV per atom above the crystal.", "No lower state came from starting with parallel spins."]}, "run_times": {"relaxation_and_ground_state": ["The learned potential PET-MAD, first guess at the structure, which DFT may not use (4 atoms): 11 s on 4 vCPUs (AMD EPYC).", "Our DFT code, r²SCAN single point, 4 runs (4 atoms): from 6 s (128 k-points, spin-polarised) to 7 s (490 k-points, spin-polarised, light settings) on 4 vCPUs (AMD EPYC), summing to 26 s.", "Our DFT code, r²SCAN relaxation (4 atoms, 588 k-points, 5 steps): 10 s on 4 vCPUs (AMD EPYC).", "Our DFT code, r²SCAN relaxation (4 atoms, 3,168 k-points, 5 steps): 12 s on 16 vCPUs (AMD EPYC).", "Our DFT code, r²SCAN single point with band energies (4 atoms, 686 k-points, bands at 307 k-points): 15 s on 4 vCPUs (AMD EPYC).", "Our DFT code, r²SCAN single point with density of states (4 atoms, 2,000 k-points): 15 s on 4 vCPUs (AMD EPYC).", "Our DFT code, r²SCAN+SOC single point with density of states (4 atoms, 2,000 k-points): 15 s on 16 vCPUs (AMD EPYC).", "Together these used 12 vCPU-minutes."]}}